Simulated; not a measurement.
{"formula": "C20H16N4O4", "space_group": "P-1", "property": "refractive index and optical absorption", "method": {"name": "r²SCAN+rVV10 by independent particles, moved to HSE06's gap, without excitons, local fields, phonons or spin–orbit coupling", "program": "dft", "known_error": "In our tests on three crystals of molecules or rare-gas atoms the refractive index was 6 to 9% too high, partly because their relaxed cells are denser than the measured ones."}, "notes": ["Local fields, which are strong in a molecule or a molecular ion, would lower the index most along its bonds, and can halve the birefringence, though they hardly changed a carbonate's.", "The onsets rest on HSE06's gap, which is too narrow in such crystals, and leave out excitons, which lower a real edge and so take back much of that error, or reverse it. In our two tests, that gap lay 0.3 and 0.4 eV above the measured edge of absorption."], "caution": "The crystal's structure or ground state is in some doubt; see the notes after the results.", "structure": {"cell": {"a": 3.72, "b": 8.952, "c": 12.06, "alpha": 87.01, "beta": 81.76, "gamma": 79.51}, "sites": [["C", "2i", 0.0189, 0.4177, 0.4031], ["C", "2i", 0.0796, 0.6457, 0.4912], ["C", "2i", 0.0964, 0.565, 0.395], ["C", "2i", 0.1753, 0.1966, 0.2827], ["C", "2i", 0.2763, 0.9985, 0.1521], ["C", "2i", 0.3776, 0.0964, 0.355], ["C", "2i", 0.3738, 0.6126, 0.9928], ["C", "2i", 0.4199, 0.478, 0.9244], ["C", "2i", 0.4775, 0.0501, 0.6769], ["C", "2i", 0.4719, 0.8972, 0.2201], ["H", "2i", 0.0164, 0.7912, 0.8773], ["H", "2i", 0.0904, 0.5886, 0.7608], ["H", "2i", 0.1544, 0.7577, 0.4839], ["H", "2i", 0.1814, 0.6128, 0.313], ["H", "2i", 0.2221, 0.9677, 0.0713], ["H", "2i", 0.3143, 0.1256, 0.6224], ["H", "2i", 0.4183, 0.2181, 0.8062], ["H", "2i", 0.4257, 0.1384, 0.433], ["O", "2i", 0.2188, 0.7481, 0.9818], ["O", "2i", 0.3204, 0.4545, 0.833], ["N", "2i", 0.0247, 0.3422, 0.3031], ["N", "2i", 0.1353, 0.1419, 0.1831]], "relaxed_in": "r²SCAN+rVV10", "starting_structure": "a measured one from the Crystallography Open Database"}, "values": {"refractive_index_at_long_wavelengths": 1.89, "electronic_permittivity": 3.57, "refractive_index_at_589_nm": 1.97, "refractive_index_at_589_nm_by_polarisation": {"at 26° from a": 1.58, "at 39° from c": 2.02, "at 35° from b": 2.24}, "birefringence_at_long_wavelengths": 0.558, "birefringence_at_589_nm": 0.661, "abbe_number": 14, "onset_of_direct_absorption_at_1_per_μm_eV": 3.14, "onset_above_band_gap_eV": 0.18, "onset_of_direct_absorption_at_10_per_μm_eV": 3.71, "direct_absorption_at_589_nm_per_μm": 0, "efficiency_of_an_ideal_solar_cell_0.5_μm_thick_by_direct_absorption_percent": 2.4}, "ground_state": {"method": "r²SCAN+rVV10", "program": "dft", "energy_above_hull_meV_per_atom": 234, "magnetic_order": "none"}, "notes_on_the_results": {"notes": ["Every transition is moved up by 1.11 eV, which makes the least direct gap 3.03 eV, as in HSE06. The band gap in HSE06 is 2.96 eV, and without phonons nothing is absorbed between the two.", "The transition across r²SCAN+rVV10's least direct gap, at Γ, is forbidden or nearly so: its Kane energy 2|p|²/m is under 0.01 eV. The first transition at that point whose mean Kane energy is 1 eV or more lies 1.29 eV higher.", "Some polarisation reaches 1 per μm at 3.11 eV, and at 4.11 eV all of them do, a spread of 1.00 eV. The first polarisation lies at 37° from c and the last at 29° from a, 80° apart. In between, the strongest absorption falls back to 0.31 per μm, at 3.39 eV.", "Up to 10 eV, the mean ε₂, smoothed by 0.1 eV, has peaks of 6.2 at 5.1 eV, 3.9 at 6.8 eV and 2.3 at 8.2 eV.", "Sunlight (AM1.5G) offers 2.1 mA/cm² above the band gap of 2.96 eV, of which a film 500 nm thick on a mirror, with no reflection at its front, absorbs 1.0 by direct transitions. With only the radiative loss of a perfect absorber with that gap, a film's efficiency would be 2.4%.", "The remaining notes are on the crystal's structure and ground state.", "In our tests on crystals of molecules, so narrow a gap in r²SCAN+rVV10 was typically 25 to 40% narrower than HSE06's, which may itself be too narrow."]}, "run_times": {"this_property": ["HSE06 single point with band energies (44 atoms, 24 k-points, bands at 6 k-points): 32 s on 16 vCPUs (AMD EPYC).", "r²SCAN+rVV10 single point with independent-particle optics (44 atoms, 56 k-points, 28-point k-mesh for the optics, 170 bands, k·p interpolation between the k-points): 37 s on 16 vCPUs (AMD EPYC).", "r²SCAN+rVV10 single point with independent-particle optics (44 atoms, 56 k-points, 1 k-point for the optics, 56 empty bands): 20 s on 16 vCPUs (AMD EPYC).", "Together these used 24 vCPU-minutes."]}}